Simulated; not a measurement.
{"formula": "MgAl2O4", "space_group": "Fd-3m", "property": "the electronic and static permittivities, Born charges and optical vibrations at Γ", "method": {"name": "the dielectric response, starting from the crystal as relaxed in PBE", "program": "our DFT code", "run_in": "PBE", "as_run": ["Our DFT code calculated the response to a field and the vibrations at Γ by perturbation theory in PBE, for the relaxed crystal."], "by_quantity": ["birefringence: PBE, of the electrons alone, at long wavelengths; in size", "refractive index: PBE, of the electrons alone, at long wavelengths"], "in_general": "Perturbation theory gives the electronic permittivity and, except in most magnets, the Born charges. Where it can't take the ground state's functional, another stands in. Harmonic vibrations give the ions' part. Against measurements, r²SCAN's electronic permittivity was typically 5% off (HSE06's 2%), at worst 31% high or 66% low, and the top frequency 3%. Across 120 crystals, r²SCAN's static permittivity was typically 4% off below 20, and 21% above. Our DFT code gives the electrons' response and force constants. A repeat uses VASP. Our own scripts take slopes where runs give only forces or Berry phases, impose symmetry and sum rules, find the modes, and apply Gonze and Lee's formulas."}, "notes": ["Our DFT code calculated the response to a field and the vibrations at Γ by perturbation theory in PBE, for the relaxed crystal."], "structure": {"origin_choice": 2, "cell": {"a": 8.169}, "sites": [["Mg", "8a", 0.125, 0.125, 0.125], ["Al", "16d", 0.5, 0.5, 0.5], ["O", "32e", 0.2635, 0.2635, 0.2635]], "relaxed_in": "PBE", "starting_structure": "a measured one from the Crystallography Open Database"}, "values": {"electronic_permittivity": 3.1, "static_permittivity": 8.7, "refractive_index": 1.76, "birefringence": 0, "lowest_optical_vibration_at_Γ_in_cm⁻¹": 253, "highest_vibration_at_Γ_without_the_longitudinal_shift_in_cm⁻¹": 732, "highest_vibration_at_Γ_with_the_longitudinal_shift_in_cm⁻¹": 813}, "notes_on_the_results": {"notes": ["Electronic permittivity ε∞, with the ions held: 3.10. Well below the gap and above the vibrations, the mean gives a refractive index of 1.760.", "Born charges in e, as means over directions: Mg +2.05, Al +2.80 (principal values +2.50, +2.50 and +3.39), O −1.91.", "Static permittivity, with the ions free and the cell held: 8.65. Of the 5.56 that the ions add to the mean, 4.66 comes from the vibration at 447 cm⁻¹ (kinetic energy 51% Al and 44% O) and 0.62 from that at 643 cm⁻¹ (57% O and 41% Al). The lowest vibration that adds 0.1 or more is at 295 cm⁻¹ (51% Mg, 28% Al and 21% O), and adds 0.27. The polar vibrations' mean frequency, weighted by what each adds and taken over inverse squares, is 446 cm⁻¹.", "Optical vibrations at Γ, without the longitudinal shift, in cm⁻¹: 253 (×3), 295* (×3), 301 (×3), 323 (×3), 371 (×2), 384 (×2), 430 (×3), 447* (×3), 530 (×3), 557* (×3), 572 (×2), 631, 636 (×3), 643* (×3), 718, 732. Those marked * are infrared-active. The lowest one's kinetic energy is 82% Al and 18% O, and the highest one's 100% O. With the field that a long polar wave brings, the highest frequency in any direction is 813 cm⁻¹, and that vibration's kinetic energy is 56% O and 37% Al."]}, "run_times": {"this_calculation": ["Our DFT code, PBE DFPT Γ-point phonons, permittivity and Born charges with their ground state (14 atoms, 4×4×4 k-mesh, 4×4×4 k-mesh for the field's response in a reduced basis): 42 s on 4 vCPUs (Intel Xeon)."]}}